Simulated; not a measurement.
{"property": "how strain changes a point defect's energies", "host": "rock-salt ZrN", "formula": "ZrN", "defect": "Ti on a site of Zr", "symbol": "Ti_Zr", "method": "Plane-wave PAW DFT, in a supercell of 128 sites with 6×6×6 k-points, Methfessel–Paxton smearing of 0.2 eV and the defect's own symmetry, at 0 K and without vibrations, dispersion or spin–orbit coupling. It started on that site and was rattled and relaxed, and no other site was searched. PBEsol relaxed the atoms to 0.005 eV/Å without strain, and to 0.01 at each strain of the series. r²SCAN and RPBE each moved the atoms again, without strain. Each method has its own lattice and elastic constants, and its cutoff's middle is 510 eV in PBEsol, 570 eV in r²SCAN and 510 eV in RPBE. Each relaxed cell was searched for lower electronic states of that symmetry. A strained one starts from the unstrained structure and magnetic order, so another form may come lower under strain. Dipoles come from the stress less the perfect supercell's, averaged over the defect's own symmetry.", "known_error": "On about 4×4×4 k-points the main method (PBEsol, or RPBE in Fe, Co and Ni) missed 63 measured volumes of solutes and vacancies in elemental metals by just over 25% of their mean size on average, with every clear sign right, which narrowly fails a mark that was set beforehand. It was worst in iron and for both vacancies that were checked, whose contractions came out about twice the measured ones. No compound was checked. The series' departures from straight lines depend on the k-mesh, and are unsure.", "definitions": "Strain and stress are positive in tension. The conventional cell's a lies along x and its b in the plane of x and y, and tensors are listed as xx, yy, zz, yz, xz and xy. The elastic dipole is minus the formation energy's slope in the strain, with the atoms' chemical potentials fixed. The relaxation volume is that energy's slope in the pressure, where 1 Å³ is 6.24 meV/GPa. It's the crystal's change of volume at a fixed number of sites. An atom's listed neighbours are only its nearest, and may leave out bonds that are over about a tenth longer. Under biaxial strain the crystal is a film on the named plane with a free face, and under uniaxial stress a bar along the named direction with free sides, both by linear elasticity.", "notes": [], "host_crystal": {"space_group": "Fm-3m", "a_b_c_Å": {"PBEsol": [4.552, 4.552, 4.552], "r²SCAN": [4.586, 4.586, 4.586], "RPBE": [4.619, 4.619, 4.619]}, "volume_per_atom_Å3": {"PBEsol": 11.79, "r²SCAN": 12.06, "RPBE": 12.32}, "bulk_modulus_GPa": {"PBEsol": 269, "r²SCAN": 262, "RPBE": 237}, "elastic_constants_in_PBEsol_GPa": {"C11": 582, "C12": 112, "C44": 124}}, "structure_in_PBEsol": {"point_group_within_0.04_Å": "m-3m", "in_words": "One Ti has 6 N at 2.22 Å, and lies on a site of Zr, which in the perfect crystal has 6 neighbours at a mean 2.28 Å.", "nearest_atoms_Å": ["Ti 0.00 0.00 0.00", "N 2.22 0.00 0.00", "N 0.00 0.00 -2.22", "N 0.00 0.00 2.22", "N 0.00 -2.22 0.00", "N 0.00 2.22 0.00", "N -2.22 0.00 0.00"]}, "Bader_charges_and_volumes_in_PBEsol": "Ti +1.65 e and 9.0 Å³; the perfect host's N -1.87 e and 12.0 Å³; the perfect host's Zr +1.87 e and 11.6 Å³", "elastic_dipole_eV": {"PBEsol": [-7.3, -7.3, -7.3, 0.0, 0.0, 0.0], "r²SCAN": [-7.2, -7.2, -7.2, 0.0, 0.0, 0.0], "RPBE": [-6.4, -6.4, -6.4, 0.0, 0.0, 0.0]}, "relaxation_volume_Å3": {"PBEsol": -4.3, "r²SCAN": -4.4, "RPBE": -4.3}, "slopes_of_the_formation_energy": {"meV_per_%_of_biaxial_strain": {"(0 0 1)": {"PBEsol": 118, "r²SCAN": 114, "RPBE": 100}}, "meV_per_%_of_strain_under_uniaxial_stress": {"[1 0 0]": {"PBEsol": 49, "r²SCAN": 47, "RPBE": 41}}}, "agreement_of_the_methods": "Each of the defect's volumes and slopes has 3 methods. Of the 3 that aren't close to zero, they agree on every sign, and their range is a median 15% of the largest size.", "series_in_PBEsol": {"hydrostatic_pressure": {"volume_change_%": [-1.5, 0.0, 1.5], "pressure_GPa": [4.17, 0.0, -3.89], "defect": {"change_in_formation_energy_meV": [-113, 0, 106], "mean_distance_from_Ti_to_its_6_nearest_N_Å": [2.21, 2.223, 2.237]}}, "biaxial_strain_on_(0 0 1)": {"strain_%": [-2.0, -1.0, 0.0, 1.0, 2.0], "stress_GPa": [-14.84, -6.95, 0.0, 6.1, 11.43], "volume_change_per_unit_strain": 1.61, "defect": {"change_in_formation_energy_meV": [-273, -127, 0, 109, 202], "mean_distance_from_Ti_to_its_6_nearest_N_Å": [2.194, 2.209, 2.223, 2.238, 2.253]}}, "uniaxial_stress_along_[1 0 0]": {"strain_%": [-1.0, 0.0, 1.0], "stress_GPa": [-5.77, 0.0, 5.15], "volume_change_per_unit_strain": 0.68, "defect": {"change_in_formation_energy_meV": [-54, 0, 45], "mean_distance_from_Ti_to_its_6_nearest_N_Å": [2.217, 2.223, 2.23]}}}, "run_times": ["PBEsol relaxation, in the DFT code (128 atoms): 207 s on 32 vCPUs (Intel Xeon).", "PBEsol relaxation and search for lower states of the perfect supercell, in the DFT code (128 atoms): 114 s on 32 vCPUs (Intel Xeon).", "PBEsol relaxation and search for lower states, in the DFT code (128 atoms): 1,306 s on 32 vCPUs (Intel Xeon).", "PBEsol relaxations and searches for lower states under strain of the perfect supercell, in the DFT code, 3 runs (128 atoms): 236 to 870 s each on 32 vCPUs (AMD EPYC, Intel Xeon).", "PBEsol relaxations and searches for lower states under strain, in the DFT code, in which at least one calculation stopped for want of memory, 3 runs (128 atoms): 515 to 658 s each on 32 vCPUs (AMD EPYC 9755, Intel Xeon).", "PBEsol relaxations and searches for lower states under strain, in the DFT code, 3 runs (128 atoms): 1,738 to 5,542 s each on 32 vCPUs (AMD EPYC, Intel Xeon).", "r²SCAN relaxation and search for lower states of the perfect supercell, in the DFT code (128 atoms): 167 s on 32 vCPUs (Intel Xeon).", "r²SCAN relaxation and search for lower states, in the DFT code (128 atoms): 652 s on 32 vCPUs (Intel Xeon).", "RPBE relaxation and search for lower states of the perfect supercell, in the DFT code (128 atoms): 165 s on 32 vCPUs (Intel Xeon).", "RPBE relaxation and search for lower states, in the DFT code (128 atoms): 177 s on 32 vCPUs (AMD EPYC)."]}